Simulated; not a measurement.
{"formula": "RuP2", "space_group": "Pnnm", "property": "relaxed structure and ground state", "method": {"name": "vdW-DF3-opt2", "program": "VASP 6.6.1", "in_general": "The crystal is relaxed with density functional theory in VASP, a plane-wave PAW code, using vdW-DF3-opt2, a nonlocal van der Waals functional, with spin. DFT starts from a learned potential's guess (PET-MAD or PET-OMat) where that lies near the starting structure, and from the starting structure too where the guess goes far. A few collinear magnetic orders are tried wherever a moment survives, and the relaxation keeps the starting symmetry unless such an order lowers it. All this is at 0 K, for perfectly ordered crystals, without zero-point energy, spin–orbit coupling or a Hubbard U. VASP gives the energies, forces and stresses, and our own optimiser moves the atoms and the cell, with the stress corrected for the finite cutoff."}, "values": {"volume_Å3_per_atom": 14.59, "density_g_per_cm3": 6.18, "formation_energy_eV_per_atom": -0.645, "band_gap_eV": 0.48, "least_direct_gap_eV": 0.96, "magnetic_order": "none"}, "structure": {"cell": {"a": 5.131, "b": 5.907, "c": 2.889}, "sites": [["Ru", "2a", 0, 0, 0], ["P", "4g", 0.1624, 0.3723, 0]], "relaxed_in": "vdW-DF3-opt2", "starting_structure": "a measured one from the Crystallography Open Database", "before_relaxation": {"space_group": "Pnnm", "cell": {"a": 5.117, "b": 5.892, "c": 2.871}, "sites": [["Ru", "2a", 0, 0, 0], ["P", "4g", 0.1617, 0.3727, 0]]}}, "measured": ["Measured at an unlisted temperature: a = 5.117 Å, b = 5.892 Å and c = 2.871 Å (Acta Chemica Scandinavica A 31, 253, 1977; COD 9009913). The relaxed volume is 1.2% larger. In the measured cell, the relaxed fractional coordinates put every atom within 0.01 Å of its measured place."], "notes_on_the_results": {"notes": ["Relaxed RuP₂: space group Pnnm, 6 atoms in the primitive cell, 14.59 Å³ per atom, 6.18 g/cm³", "Neighbours: Ru has 6 P (2 at 2.35 and 4 at 2.38 Å) and 2 Ru at 2.89 Å [RuP₆ octahedron, angles 75 to 105°]. P has 1 P at 2.25 Å and 3 Ru (1 at 2.35 and 2 at 2.38 Å).", "Formation energy: −0.645 eV per atom, from hcp Ru (space group P6_3/mmc) and black P (space group Cmce; measured enthalpies start from red P or else from white P, which lies higher).", "Magnetism: no moments survive from a start with parallel spins.", "Band gap (vdW-DF3-opt2): 0.48 eV, indirect, from a point near k = (0.5, 0.5, 0.14) to a point near k = (0, 0, 0.22). The least direct gap is 0.96 eV, at a point near k = (0, 0.27, 0.24). Here k is in the reciprocal axes of the conventional cell."]}, "run_times": {"this_calculation": ["VASP, vdW-DF3-opt2 single point, 3 runs (6 atoms): from 18 s (60 k-points, spin-polarised, light settings) to 67 s (224 k-points) on 16 vCPUs, summing to 1.9 min.", "The learned potential PET-OMat, finite-difference Hessian to precondition DFT's relaxation (6 atoms): 11 s on 4 vCPUs (AMD EPYC).", "VASP, vdW-DF3-opt2 relaxation (6 atoms, 108 k-points, 4 steps): 59 s on 16 vCPUs (Intel Xeon).", "VASP, vdW-DF3-opt2 single point with band energies (6 atoms, 224 k-points, bands at 311 k-points): 55 s on 16 vCPUs (AMD EPYC).", "Together these used 62 vCPU-minutes."]}}